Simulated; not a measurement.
{"formula": "YMnAlS4", "space_group": "Imma", "property": "magnetocrystalline anisotropy and orbital moments", "method": {"name": "r²SCAN with spin–orbit coupling, in the projected form, by second variation, without the spins' canting", "program": "dft", "known_error": "On insulators with first-row d³ or high-spin d⁵ ions in our tests, it missed the measured anisotropy by up to 0.35 meV per magnetic atom. On eight of those in the DFT code, second variation missed by up to 0.13 meV, which was half of that crystal's measured value, and gave the wrong sign for one with a tiny anisotropy. r²SCAN has no unique form for spins that can tilt. On 60 random magnets with small cells, in the DFT code but with older PAW data and coarser k-meshes, the spin–orbit part in its multicollinear form, which we trust less, differed from the projected form's by a median of 21%, and had the other sign for 6."}, "notes": ["These values belong to the calculated collinear order, which may well not be the real one, and another order would have others.", "The anisotropy is for 0 K, and includes the dipolar energy. We haven't tested the orbital moments against measurements.", "The remaining notes are on the crystal's structure and ground state.", "r²SCAN can choose the wrong magnetic order, or give one to a crystal that really has none."], "caution": "Some of these results are doubtful; see the notes after them.", "structure": {"cell": {"a": 7.486, "b": 7.561, "c": 10.574}, "sites": [["Y", "4a", 0, 0, 0], ["Mn", "4c", 0.25, 0.25, 0.25], ["Al", "4e", 0, 0.25, 0.6299], ["S", "8h", 0, 0.0072, 0.256], ["S", "8i", 0.2425, 0.25, 0.4971]], "relaxed_in": "r²SCAN", "starting_structure": "a calculated one from the Alexandria database"}, "values": {"anisotropy_constant_MJ_per_m3": 0.03, "anisotropy_energy_meV_per_magnetic_atom": 0.028, "easy_axis": "b", "hard_axis": "a", "direction_is_clear_of_the_known_error": false, "orbital_moments_μB": {"spins along b": {"Mn": 0.005}, "spins along c": {"Mn": 0.005}}}, "ground_state": {"method": "r²SCAN", "program": "dft", "energy_above_hull_meV_per_atom": 75, "magnetic_order": "antiferromagnetic"}, "notes_on_the_results": {"notes": ["In the calculated order, spins are opposed in all of the Mn–Mn pairs at 3.74 Å. The real crystal's pattern can be another.", "Spin–orbit coupling is added to the collinear state by second variation. In r²SCAN the spin moments within atomic spheres are Mn ±4.38 μB. Without spin–orbit coupling, and on a rough k-mesh, the gap is about 0.7 eV.", "The easiest direction comes out as b. Spins along c cost 0.0284 meV per magnetic atom more, and along a, the hardest, 0.0695. The barrier between the first two is K = 0.0304 MJ/m³. K is less than semilocal functionals usually miss by in an insulator, so which direction is easier isn't settled.", "In meV per magnetic atom, the energy along c less that along b is made of +0.0318 from spin–orbit coupling in second variation and −0.0034 from the dipolar fields between the atoms (without a sample's shape). Half the change in each element's spin–orbit energy is Y +0.0027, Mn +0.0211, Al +0.0001, S +0.0082. That splits what two elements cause together equally between them, and would add up to the first part if second order were exact.", "Orbital moments are means over a site's atoms, projected on orthogonalised (Löwdin) atomic orbitals, in second variation, and positive where parallel to the atom's spin.", "The dipolar part is summed over the spin density of the run without spin–orbit coupling. It leaves out each atom's field on itself, taking an atom to be all the points that lie nearest to it. With touching spheres as the atoms, it would be −0.0039 meV per magnetic atom, in place of −0.0034.", "In its projected form, r²SCAN sees the spin density only along the direction that is being tested, so a tilt of the spins away from that direction has no exchange field. Symmetry lets the spins cant when they lie along some of these directions. The projected form leaves out the energy of that canting, which can exceed the whole anisotropy, and reverse its sign. Second variation in the multicollinear form, which includes canting but can also give an ion a false anisotropy, above all one of spin ½, would make the whole energy along c less that along b +0.0277 meV per magnetic atom, in place of +0.0284.", "The finest k-mesh has 288 points, with a smearing of 0.05 eV. The directions are compared by their free energies at that smearing. The PAW data and the cutoff, of 528 eV, are the defaults of the DFT code.", "The remaining notes are on the crystal's structure and ground state.", "Without a U, the gap in r²SCAN of a compound with moments on an open d shell can be several times too narrow."]}, "run_times": {"this_property": ["r²SCAN single point (28 atoms, 36 k-points, spin-polarised): 27 s on 8 vCPUs (Intel Xeon).", "NumPy and SciPy, dipolar sum over the spin density: 26 s on 8 vCPUs (Intel Xeon).", "r²SCAN single point with force-theorem magnetic anisotropy, continued from the converged state, 2 runs (28 atoms, 36 k-points, 288-point k-mesh for the non-self-consistent bands, spin-polarised): 3.7 to 4.4 min each on 8 vCPUs (Intel Xeon).", "Together these used 72 vCPU-minutes."]}}